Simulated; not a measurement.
{"formula": "V5Mn4Pd", "space_group": "P4/mmm", "property": "magnetocrystalline anisotropy and orbital moments", "method": {"name": "r²SCAN with spin–orbit coupling, in the projected form, by second variation, summed by tetrahedra", "program": "dft", "known_error": "On 20 ferromagnetic metals in our tests, given their measured structures and orders, it had the measured easy direction for 16 and the anisotropy constant within a factor of two for 10, but another order can reverse its sign. r²SCAN has no unique form for spins that can tilt. On 60 random magnets with small cells, in the DFT code but with smearing, older PAW data and coarser k-meshes, the spin–orbit part in its multicollinear form, which we trust less, differed from the projected form's by a median of 21%, and had the other sign for 6. In the projected form, second variation came within 10% of self-consistent runs for 56 of the 58 of those that had both."}, "notes": ["The anisotropy is for 0 K, and includes the dipolar energy. We haven't tested the orbital moments against measurements.", "The remaining notes are on the crystal's structure and ground state.", "r²SCAN can give a metal moments that are too large, or that the real one lacks, and can choose the wrong order.", "r²SCAN's large moments on V made several metals' volumes over 5% too large in our tests."], "structure": {"cell": {"a": 2.968, "c": 15.441}, "sites": [["V", "1a", 0, 0, 0], ["V", "2g", 0, 0, 0.1943], ["V", "2g", 0, 0, 0.3879], ["Mn", "2h", 0.5, 0.5, 0.0968], ["Mn", "2h", 0.5, 0.5, 0.2905], ["Pd", "1d", 0.5, 0.5, 0.5]], "relaxed_in": "r²SCAN", "starting_structure": "a calculated one from the Alexandria database"}, "values": {"anisotropy_constant_MJ_per_m3": -0.44, "anisotropy_energy_meV_per_magnetic_atom": -0.042, "easy_plane_at_right_angles_to": "c", "direction_is_clear_of_the_k_point_error": true, "spin_magnetisation_T": 0.1, "orbital_moments_μB": {"spins along c": {"V1": -0.024, "V2": -0.024, "V3": -0.018, "Mn1": 0.009, "Mn2": 0.008, "Pd": -0.001}, "spins along a": {"V1": -0.024, "V2": -0.023, "V3": -0.022, "Mn1": 0.01, "Mn2": 0.01, "Pd": -0.01}}}, "ground_state": {"method": "r²SCAN", "program": "dft", "energy_above_hull_meV_per_atom": 64, "magnetic_order": "ferrimagnetic"}, "notes_on_the_results": {"notes": ["In the calculated order, spins are opposed in all of the Mn2–V2 pairs at 2.57 Å and in all of the Mn1–V1 pairs at 2.58 Å. An element's sites are numbered as they come in the structure. The real crystal's pattern can be another.", "Spin–orbit coupling is added to the collinear state by second variation. In r²SCAN the spin moments within atomic spheres are V1 1.98, V2 1.95, V3 2.00, Mn1 −2.70, Mn2 −2.73, Pd 0.13 μB. The magnetic atoms are taken to be those of V1, V2, V3, Mn1 and Mn2.", "The spins lie in the plane at right angles to c. Along c they cost 0.042 meV per magnetic atom more, so K = −0.44 MJ/m³, to within about 0.06 from the k-points and how they are summed.", "In meV per magnetic atom, the energy along a less that along c is made of −0.0184 from spin–orbit coupling in second variation with smearing, −0.0111 from removing the smearing and −0.0123 from the dipolar fields between the atoms (without a sample's shape). Half the change in each element's spin–orbit energy is V −0.0107, Mn +0.0012, Pd −0.0094. That splits what two elements cause together equally between them, and would add up to the first part if second order were exact. The shares leave out what removing the smearing adds, so they are at best a rough guide to which element causes the anisotropy.", "Orbital moments are means over a site's atoms, projected on orthogonalised (Löwdin) atomic orbitals, in second variation, and positive where parallel to the atom's spin.", "The anisotropy field 2|K|/M would be 11.0 T, but no field, magnetic hardness or energy product is given as a value where μ₀M is under 0.2 T.", "The dipolar part is summed over the spin density of the run without spin–orbit coupling. It leaves out each atom's field on itself, taking an atom to be all the points that lie nearest to it. With touching spheres as the atoms, it would be −0.0129 meV per magnetic atom, in place of −0.0123.", "In its projected form, r²SCAN sees the spin density only along the direction that is being tested, so a tilt of the spins away from that direction has no exchange field.", "The finest k-mesh has 4,056 points. The directions' energies are summed on it by tetrahedra, which have no smearing but converge more slowly with the k-mesh. The density, the spin and orbital moments and the elements' shares have a Gaussian smearing of 0.1 eV. The PAW data and the cutoff, of 528 eV, are the defaults of the DFT code."]}, "run_times": {"this_property": ["r²SCAN single point (10 atoms, 507 k-points, spin-polarised): 40 s on 4 vCPUs (Intel Xeon).", "NumPy and SciPy, dipolar sum over the spin density: 8 s on 4 vCPUs (Intel Xeon).", "r²SCAN single point with force-theorem magnetic anisotropy, continued from the converged state (10 atoms, 507 k-points, 4,056-point k-mesh for the non-self-consistent bands, spin-polarised): 5.3 min on 4 vCPUs (Intel Xeon).", "Together these used 25 vCPU-minutes."]}}